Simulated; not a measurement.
{"material": "amorphous Be₀.₇Zr₀.₃O₁.₃ on GaN", "family": "amorphous insulators on GaN and silicon carbide", "design": {"channel": "GaN", "host": "Be", "guest": "Zr", "share": 0.3, "nitrogen": 0}, "what": "one periodic stack of amorphous Be₀.₇Zr₀.₃O₁.₃ and GaN(0001), with two interfaces", "formula": "Be40Ga120Zr17H18N120O83", "method": "Quenched from the melt with the learned potential PET-MAD, and partly relaxed in r²SCAN with the channel's inner planes held. The barriers use this stack's line-up, HSE06 edges for the channel, and dielectric-dependent PBE0 edges for the vibrating glass. The channel is two mirrored halves, whose backs are capped with hydrogen and face each other across a gap.", "check_against_measurements": {"summary": "Barriers for holes were compared with 18 photoemission values from three groups, mostly of simple oxides on GaN. A change of insulator within one group's values was 0.63 eV off, against 1.03 eV for predicting no change, but among the metal oxides alone it was hardly better than predicting no change. Barriers for electrons failed the same check (1.6 eV off, no better than no change), and oxynitrides, the interface's own dipole and the other properties are unchecked.", "properties": {"barrier for holes": {"bar": "missed, with an error in a change of 0.63 eV, where 0.5 was allowed and predicting no change gives 1.03", "least_change_taken_as_resolved": "0.65 eV"}}, "failed": {"barrier for electrons": "an error in a change of 1.63 eV, against a bar of 0.50 and 1.60 for predicting no change"}}, "known_limit": "Against 12 measured cases on GaN and SiC, ten of this method's conduction edges were within about 0.8 eV, as often high as low. MgO's was about 3 eV too low, and that of an oxide of Al and Ti 1.5 eV too high. So a change in the barrier for electrons between insulators was no better than predicting none.", "caveats": ["By our own rule, a cell is partly crystallised if its cations' strongest Bragg peak is over half a perfect crystal's. Glassy ones have 0.15 to 0.4 of it, and some lie between.", "The hybrid's gaps of these glasses can miss those of real films by about 2 eV either way. Silica's is 9.9 eV against a measured 8.9 (Afanas'ev and Stesmans, 2000), and MgO's barriers on GaN are 2.3 eV for holes and 0.1 for electrons, against a measured 1.2 and 2.8 (Supardan and colleagues, 2019)."], "quench_ps": 14.4, "partly_crystallised": false, "strongest_bragg_peak_of_the_cations": 0.2, "barriers_ev": {"electrons": 2.256, "holes": 1.141}, "r2scan_gap_at_one_k_point_ev": 2.254, "largest_force_left_ev_angstrom": 0.078, "structure_from_learned_potential": {"lattice_angstrom": [[9.567, 5.524, 0.0], [-9.567, 5.524, 0.0], [0.0, 0.0, 44.3]], "sites_fractional": [["Ga", 0.0024, 0.5033, 0.6322], ["Ga", 0.169, 0.8332, 0.6329], ["Ga", 0.9937, 0.9887, 0.6346], ["Ga", 0.165, 0.3291, 0.6344], ["Ga", 0.3308, 0.6582, 0.6296], ["Ga", 0.3285, 0.1613, 0.6358], ["Ga", 0.4926, 0.4953, 0.6315], ["Ga", 0.669, 0.8315, 0.6332], ["Ga", 0.5043, 0.9992, 0.6335], ["Ga", 0.6725, 0.3296, 0.6357], ["Ga", 0.8227, 0.6581, 0.6331], ["Ga", 0.8351, 0.1598, 0.6318], ["N", 0.1678, 0.6676, 0.6177], ["N", 0.3371, 0.0012, 0.6195], ["N", 0.1605, 0.1588, 0.6203], ["N", 0.3271, 0.4901, 0.6166], ["N", 0.5003, 0.8299, 0.6189], ["N", 0.5011, 0.3271, 0.6211], ["N", 0.6601, 0.6624, 0.6178], ["N", 0.8339, 0.9932, 0.6174], ["N", 0.6697, 0.1658, 0.6188], ["N", 0.8316, 0.4971, 0.6191], ["N", 0.9959, 0.8246, 0.6197], ["N", 1.0, 0.3326, 0.6195], ["Ga", 0.1665, 0.6672, 0.5741], ["Ga", 0.3343, 0.0008, 0.5753], ["Ga", 0.1657, 0.1656, 0.5757], ["Ga", 0.3324, 0.4981, 0.5736], ["Ga", 0.5009, 0.8336, 0.5747], ["Ga", 0.5003, 0.3315, 0.5759], ["Ga", 0.6659, 0.6666, 0.5744], ["Ga", 0.8337, 0.9988, 0.5742], ["Ga", 0.667, 0.1671, 0.5749], ["Ga", 0.8326, 0.4994, 0.575], ["Ga", 0.9993, 0.8324, 0.5752], ["Ga", 0.0006, 0.3333, 0.5751], ["N", 0.0, 0.5, 0.5603], ["N", 0.1667, 0.8333, 0.5603], ["N", 0.0, 0.0, 0.5603], ["N", 0.1667, 0.3333, 0.5603], ["N", 0.3333, 0.6667, 0.5603], ["N", 0.3333, 0.1667, 0.5603], ["N", 0.5, 0.5, 0.5603], ["N", 0.6667, 0.8333, 0.5603], ["N", 0.5, 0.0, 0.5603], ["N", 0.6667, 0.3333, 0.5603], ["N", 0.8333, 0.6667, 0.5603], ["N", 0.8333, 0.1667, 0.5603], ["Ga", 0.0, 0.5, 0.5161], ["Ga", 0.1667, 0.8333, 0.5161], ["Ga", 0.0, 0.0, 0.5161], ["Ga", 0.1667, 0.3333, 0.5161], ["Ga", 0.3333, 0.6667, 0.5161], ["Ga", 0.3333, 0.1667, 0.5161], ["Ga", 0.5, 0.5, 0.5161], ["Ga", 0.6667, 0.8333, 0.5161], ["Ga", 0.5, 0.0, 0.5161], ["Ga", 0.6667, 0.3333, 0.5161], ["Ga", 0.8333, 0.6667, 0.5161], ["Ga", 0.8333, 0.1667, 0.5161], ["N", 0.1667, 0.6667, 0.5016], ["N", 0.3333, 1.0, 0.5016], ["N", 0.1667, 0.1667, 0.5016], ["N", 0.3333, 0.5, 0.5016], ["N", 0.5, 0.8333, 0.5016], ["N", 0.5, 0.3333, 0.5016], ["N", 0.6667, 0.6667, 0.5016], ["N", 0.8333, 1.0, 0.5016], ["N", 0.6667, 0.1667, 0.5016], ["N", 0.8333, 0.5, 0.5016], ["N", 0.0, 0.8333, 0.5016], ["N", 1.0, 0.3333, 0.5016], ["Ga", 0.1667, 0.6667, 0.4575], ["Ga", 0.3333, 1.0, 0.4575], ["Ga", 0.1667, 0.1667, 0.4575], ["Ga", 0.3333, 0.5, 0.4575], ["Ga", 0.5, 0.8333, 0.4575], ["Ga", 0.5, 0.3333, 0.4575], ["Ga", 0.6667, 0.6667, 0.4575], ["Ga", 0.8333, 1.0, 0.4575], ["Ga", 0.6667, 0.1667, 0.4575], ["Ga", 0.8333, 0.5, 0.4575], ["Ga", 0.0, 0.8333, 0.4575], ["Ga", 1.0, 0.3333, 0.4575], ["N", 0.0, 0.5, 0.443], ["N", 0.1667, 0.8333, 0.443], ["N", 0.0, 0.0, 0.443], ["N", 0.1667, 0.3333, 0.443], ["N", 0.3333, 0.6667, 0.443], ["N", 0.3333, 0.1667, 0.443], ["N", 0.5, 0.5, 0.443], ["N", 0.6667, 0.8333, 0.443], ["N", 0.5, 0.0, 0.443], ["N", 0.6667, 0.3333, 0.443], ["N", 0.8333, 0.6667, 0.443], ["N", 0.8333, 0.1667, 0.443], ["Ga", 0.0, 0.5, 0.3988], ["Ga", 0.1667, 0.8333, 0.3988], ["Ga", 0.0, 0.0, 0.3988], ["Ga", 0.1667, 0.3333, 0.3988], ["Ga", 0.3333, 0.6667, 0.3988], ["Ga", 0.3333, 0.1667, 0.3988], ["Ga", 0.5, 0.5, 0.3988], ["Ga", 0.6667, 0.8333, 0.3988], ["Ga", 0.5, 0.0, 0.3988], ["Ga", 0.6667, 0.3333, 0.3988], ["Ga", 0.8333, 0.6667, 0.3988], ["Ga", 0.8333, 0.1667, 0.3988], ["N", 0.1667, 0.6667, 0.3844], ["N", 0.3333, 1.0, 0.3844], ["N", 0.1667, 0.1667, 0.3844], ["N", 0.3333, 0.5, 0.3844], ["N", 0.5, 0.8333, 0.3844], ["N", 0.5, 0.3333, 0.3844], ["N", 0.6667, 0.6667, 0.3844], ["N", 0.8333, 1.0, 0.3844], ["N", 0.6667, 0.1667, 0.3844], ["N", 0.8333, 0.5, 0.3844], ["N", 0.0, 0.8333, 0.3844], ["N", 1.0, 0.3333, 0.3844], ["H", 0.3333, 1.0, 0.3614], ["H", 0.1667, 0.1667, 0.3614], ["H", 0.3333, 0.5, 0.3614], ["H", 0.5, 0.8333, 0.3614], ["H", 0.6667, 0.6667, 0.3614], ["H", 0.6667, 0.1667, 0.3614], ["H", 0.8333, 0.5, 0.3614], ["H", 0.0, 0.8333, 0.3614], ["H", 1.0, 0.3333, 0.3614], ["Ga", 0.0028, 0.5027, 0.0084], ["Ga", 0.1674, 0.8455, 0.9983], ["Ga", 0.9975, 0.0013, 0.0006], ["Ga", 0.1764, 0.3382, 0.002], ["Ga", 0.3342, 0.6746, 0.0005], ["Ga", 0.3376, 0.1739, 0.9972], ["Ga", 0.5034, 0.5092, 0.0011], ["Ga", 0.6715, 0.8342, 0.9982], ["Ga", 0.4988, 0.0047, 0.9987], ["Ga", 0.6641, 0.332, 0.0013], ["Ga", 0.8341, 0.6619, 0.9998], ["Ga", 0.8398, 0.1735, 0.0013], ["N", 0.165, 0.6752, 0.0148], ["N", 0.3345, 0.0071, 0.0144], ["N", 0.169, 0.1661, 0.0143], ["N", 0.3355, 0.5089, 0.0155], ["N", 0.5062, 0.8399, 0.0132], ["N", 0.5016, 0.3398, 0.0145], ["N", 0.6725, 0.6704, 0.0148], ["N", 0.8315, 0.0032, 0.0147], ["N", 0.6688, 0.1675, 0.0144], ["N", 0.8325, 0.4958, 0.0159], ["N", 0.9966, 0.833, 0.0138], ["N", 0.0087, 0.3381, 0.0162], ["Ga", 0.1685, 0.67, 0.0594], ["Ga", 0.3338, 0.0016, 0.0581], ["Ga", 0.1677, 0.1657, 0.0584], ["Ga", 0.3339, 0.5015, 0.0591], ["Ga", 0.5022, 0.8353, 0.0578], ["Ga", 0.4992, 0.3335, 0.0585], ["Ga", 0.6674, 0.6676, 0.0586], ["Ga", 0.8324, 0.9995, 0.0586], ["Ga", 0.6663, 0.1658, 0.0585], ["Ga", 0.8314, 0.4994, 0.06], ["Ga", 0.9999, 0.8332, 0.0581], ["Ga", 0.0011, 0.3323, 0.0602], ["N", 0.0, 0.5, 0.0731], ["N", 0.1667, 0.8333, 0.0731], ["N", 0.0, 0.0, 0.0731], ["N", 0.1667, 0.3333, 0.0731], ["N", 0.3333, 0.6667, 0.0731], ["N", 0.3333, 0.1667, 0.0731], ["N", 0.5, 0.5, 0.0731], ["N", 0.6667, 0.8333, 0.0731], ["N", 0.5, 0.0, 0.0731], ["N", 0.6667, 0.3333, 0.0731], ["N", 0.8333, 0.6667, 0.0731], ["N", 0.8333, 0.1667, 0.0731], ["Ga", 0.0, 0.5, 0.1173], ["Ga", 0.1667, 0.8333, 0.1173], ["Ga", 0.0, 0.0, 0.1173], ["Ga", 0.1667, 0.3333, 0.1173], ["Ga", 0.3333, 0.6667, 0.1173], ["Ga", 0.3333, 0.1667, 0.1173], ["Ga", 0.5, 0.5, 0.1173], ["Ga", 0.6667, 0.8333, 0.1173], ["Ga", 0.5, 0.0, 0.1173], ["Ga", 0.6667, 0.3333, 0.1173], ["Ga", 0.8333, 0.6667, 0.1173], ["Ga", 0.8333, 0.1667, 0.1173], ["N", 0.1667, 0.6667, 0.1317], ["N", 0.3333, 1.0, 0.1317], ["N", 0.1667, 0.1667, 0.1317], ["N", 0.3333, 0.5, 0.1317], ["N", 0.5, 0.8333, 0.1317], ["N", 0.5, 0.3333, 0.1317], ["N", 0.6667, 0.6667, 0.1317], ["N", 0.8333, 1.0, 0.1317], ["N", 0.6667, 0.1667, 0.1317], ["N", 0.8333, 0.5, 0.1317], ["N", 0.0, 0.8333, 0.1317], ["N", 1.0, 0.3333, 0.1317], ["Ga", 0.1667, 0.6667, 0.1759], ["Ga", 0.3333, 1.0, 0.1759], ["Ga", 0.1667, 0.1667, 0.1759], ["Ga", 0.3333, 0.5, 0.1759], ["Ga", 0.5, 0.8333, 0.1759], ["Ga", 0.5, 0.3333, 0.1759], ["Ga", 0.6667, 0.6667, 0.1759], ["Ga", 0.8333, 1.0, 0.1759], ["Ga", 0.6667, 0.1667, 0.1759], ["Ga", 0.8333, 0.5, 0.1759], ["Ga", 0.0, 0.8333, 0.1759], ["Ga", 1.0, 0.3333, 0.1759], ["N", 0.0, 0.5, 0.1903], ["N", 0.1667, 0.8333, 0.1903], ["N", 0.0, 0.0, 0.1903], ["N", 0.1667, 0.3333, 0.1903], ["N", 0.3333, 0.6667, 0.1903], ["N", 0.3333, 0.1667, 0.1903], ["N", 0.5, 0.5, 0.1903], ["N", 0.6667, 0.8333, 0.1903], ["N", 0.5, 0.0, 0.1903], ["N", 0.6667, 0.3333, 0.1903], ["N", 0.8333, 0.6667, 0.1903], ["N", 0.8333, 0.1667, 0.1903], ["Ga", 0.0, 0.5, 0.2345], ["Ga", 0.1667, 0.8333, 0.2345], ["Ga", 0.0, 0.0, 0.2345], ["Ga", 0.1667, 0.3333, 0.2345], ["Ga", 0.3333, 0.6667, 0.2345], ["Ga", 0.3333, 0.1667, 0.2345], ["Ga", 0.5, 0.5, 0.2345], ["Ga", 0.6667, 0.8333, 0.2345], ["Ga", 0.5, 0.0, 0.2345], ["Ga", 0.6667, 0.3333, 0.2345], ["Ga", 0.8333, 0.6667, 0.2345], ["Ga", 0.8333, 0.1667, 0.2345], ["N", 0.1667, 0.6667, 0.249], ["N", 0.3333, 1.0, 0.249], ["N", 0.1667, 0.1667, 0.249], ["N", 0.3333, 0.5, 0.249], ["N", 0.5, 0.8333, 0.249], ["N", 0.5, 0.3333, 0.249], ["N", 0.6667, 0.6667, 0.249], ["N", 0.8333, 1.0, 0.249], ["N", 0.6667, 0.1667, 0.249], ["N", 0.8333, 0.5, 0.249], ["N", 0.0, 0.8333, 0.249], ["N", 1.0, 0.3333, 0.249], ["H", 0.3333, 1.0, 0.272], ["H", 0.1667, 0.1667, 0.272], ["H", 0.3333, 0.5, 0.272], ["H", 0.5, 0.8333, 0.272], ["H", 0.6667, 0.6667, 0.272], ["H", 0.6667, 0.1667, 0.272], ["H", 0.8333, 0.5, 0.272], ["H", 0.0, 0.8333, 0.272], ["H", 1.0, 0.3333, 0.272], ["O", 0.1833, 0.8773, 0.9035], ["Be", 0.542, 0.4097, 0.7484], ["O", 0.2817, 0.7248, 0.7154], ["Be", 0.8872, 0.2272, 0.7865], ["O", 0.2418, 0.7626, 0.7775], ["Be", 0.8792, 0.7955, 0.7596], ["O", 0.1358, 0.1503, 0.7249], ["Be", 0.3981, 0.8903, 0.7788], ["O", 0.9511, 0.7219, 0.8701], ["Zr", 0.8185, 0.5164, 0.8742], ["O", 0.0148, 0.215, 0.77], ["Be", 0.6721, 0.0037, 0.9145], ["Be", 0.7488, 0.4583, 0.9398], ["O", 0.5705, 0.9635, 0.7283], ["Be", 0.6178, 0.5382, 0.6877], ["Be", 0.3397, 0.2131, 0.919], ["Be", 0.8078, 0.669, 0.9319], ["O", 0.8469, 0.3343, 0.77], ["O", 0.319, 0.7192, 0.9621], ["Be", 0.7777, 0.2663, 0.9444], ["O", 0.7001, 0.1507, 0.9202], ["O", 0.3866, 0.2334, 0.9566], ["Zr", 0.7122, 0.1387, 0.7043], ["O", 0.1842, 0.8606, 0.6739], ["Be", 0.6122, 0.1012, 0.7915], ["Be", 0.8406, 0.9917, 0.6873], ["O", 0.3856, 0.3274, 0.7529], ["Be", 0.9259, 0.4139, 0.7395], ["Be", 0.5029, 0.1817, 0.9442], ["O", 0.7171, 0.2826, 0.8682], ["O", 0.2617, 0.5049, 0.8685], ["O", 0.2476, 0.5106, 0.7976], ["Be", 0.1793, 0.6959, 0.7445], ["O", 0.0825, 0.532, 0.7419], ["O", 0.8353, 0.0206, 0.7249], ["Zr", 0.1866, 0.8276, 0.8586], ["O", 0.4573, 0.1726, 0.9078], ["O", 0.8373, 0.1192, 0.6717], ["O", 0.6579, 0.4849, 0.7711], ["O", 0.2025, 0.3282, 0.9607], ["Be", 0.8361, 0.9057, 0.9383], ["O", 0.8918, 0.8161, 0.92], ["Be", 0.1368, 0.5089, 0.8931], ["O", 0.9942, 0.9606, 0.7658], ["O", 0.545, 0.5417, 0.8136], ["O", 0.2105, 0.1962, 0.807], ["O", 0.5412, 0.9985, 0.6742], ["Zr", 0.0458, 0.998, 0.8094], ["Be", 0.8696, 0.0267, 0.8795], ["Be", 0.637, 0.6007, 0.7861], ["O", 0.7271, 0.7525, 0.7753], ["Zr", 0.6763, 0.9428, 0.8254], ["Zr", 0.1012, 0.4777, 0.8332], ["O", 0.7426, 0.4718, 0.8302], ["Be", 0.5544, 0.6712, 0.9413], ["O", 0.6226, 0.1132, 0.8265], ["Zr", 0.416, 0.721, 0.8793], ["O", 0.4721, 0.0334, 0.9585], ["Be", 0.1365, 0.9472, 0.9285], ["O", 0.8423, 0.4964, 0.7229], ["O", 0.8519, 0.9473, 0.819], ["O", 0.474, 0.0496, 0.7753], ["Zr", 0.1547, 0.9843, 0.7094], ["O", 0.1821, 0.3485, 0.676], ["O", 0.2507, 0.0473, 0.8564], ["O", 0.5193, 0.6456, 0.9072], ["O", 0.7672, 0.6382, 0.6737], ["Be", 0.9394, 0.8398, 0.8866], ["O", 0.3257, 0.04, 0.7287], ["O", 0.0963, 0.3493, 0.9055], ["O", 0.6853, 0.8414, 0.6759], ["O", 0.9638, 0.0129, 0.9605], ["O", 0.5739, 0.4299, 0.7139], ["Be", 0.0865, 0.7329, 0.7931], ["O", 0.599, 0.5272, 0.8654], ["O", 0.8268, 0.6043, 0.9606], ["O", 0.0192, 0.5325, 0.6739], ["Be", 0.8366, 0.7823, 0.6907], ["O", 0.9158, 0.2891, 0.8228], ["Zr", 0.1584, 0.4964, 0.7016], ["O", 0.3753, 0.3744, 0.9107], ["Zr", 0.6703, 0.88, 0.7536], ["O", 0.8888, 0.2376, 0.9614], ["Be", 0.3638, 0.3886, 0.9466], ["O", 0.4595, 0.276, 0.8388], ["Be", 0.575, 0.4355, 0.8342], ["Be", 0.7588, 0.2727, 0.8998], ["Be", 0.5414, 0.5149, 0.8989], ["Be", 0.2464, 0.3677, 0.8859], ["O", 0.3286, 0.6401, 0.6706], ["Be", 0.3186, 0.6897, 0.8015], ["Be", 0.9286, 0.6659, 0.7313], ["O", 0.2394, 0.6734, 0.9032], ["Zr", 0.0293, 0.2, 0.9361], ["Be", 0.7762, 0.2073, 0.8443], ["O", 0.2931, 0.1576, 0.6772], ["O", 0.5741, 0.7584, 0.8482], ["Zr", 0.3296, 0.3247, 0.7046], ["O", 0.9832, 0.9846, 0.8716], ["O", 0.0221, 0.5823, 0.8102], ["O", 0.483, 0.531, 0.9605], ["O", 0.9514, 0.9405, 0.6767], ["Be", 0.294, 0.2176, 0.8391], ["O", 0.1071, 0.8539, 0.8164], ["O", 0.2657, 0.7002, 0.8362], ["Be", 0.575, 0.621, 0.8428], ["O", 0.94, 0.6888, 0.771], ["Zr", 0.4822, 0.1344, 0.8632], ["O", 0.6643, 0.3113, 0.9591], ["O", 0.8357, 0.4087, 0.9186], ["O", 0.516, 0.8823, 0.9117], ["O", 0.547, 0.7204, 0.7277], ["O", 0.6119, 0.2239, 0.7286], ["Be", 0.6783, 0.3716, 0.7124], ["Be", 0.1502, 0.0942, 0.8788], ["O", 0.2607, 0.438, 0.7304], ["O", 0.2097, 0.2437, 0.8645], ["Zr", 0.8299, 0.4879, 0.7893], ["Zr", 0.3275, 0.8525, 0.9326], ["O", 0.7003, 0.5329, 0.9139], ["O", 0.8676, 0.769, 0.7239], ["O", 0.6841, 0.8059, 0.9565], ["O", 0.0932, 0.7655, 0.7252], ["Zr", 0.226, 0.3438, 0.7732], ["O", 0.1769, 0.8913, 0.958], ["O", 0.4864, 0.8226, 0.792], ["O", 0.7775, 0.0712, 0.8615], ["O", 0.8263, 0.0126, 0.914], ["Zr", 0.4853, 0.8003, 0.6956], ["Be", 0.881, 0.4341, 0.6922], ["Be", 0.4711, 0.1024, 0.7427], ["O", 0.9144, 0.3235, 0.7108], ["Be", 0.1814, 0.765, 0.6985], ["O", 0.4023, 0.9235, 0.864], ["O", 0.0132, 0.5077, 0.8711], ["O", 0.1699, 0.1019, 0.9163], ["Be", 0.9928, 0.0939, 0.7448], ["O", 0.4752, 0.4869, 0.6728], ["O", 0.7234, 0.3325, 0.6773], ["O", 0.7322, 0.0649, 0.7834]]}, "structure_after_r2scan": {"lattice_angstrom": [[9.567, 5.524, 0.0], [-9.567, 5.524, 0.0], [0.0, 0.0, 44.3]], "sites_fractional": [["Ga", 0.0038, 0.5083, 0.6331], ["Ga", 0.168, 0.8346, 0.6317], ["Ga", 0.9908, 0.987, 0.635], ["Ga", 0.1653, 0.3296, 0.6346], ["Ga", 0.3309, 0.6581, 0.6295], ["Ga", 0.3291, 0.1625, 0.6353], ["Ga", 0.4926, 0.4955, 0.6316], ["Ga", 0.6653, 0.8317, 0.6334], ["Ga", 0.5039, 0.0013, 0.6332], ["Ga", 0.6735, 0.331, 0.6354], ["Ga", 0.8217, 0.6596, 0.6329], ["Ga", 0.8354, 0.1605, 0.6317], ["N", 0.1681, 0.6684, 0.6175], ["N", 0.3368, 0.0024, 0.6191], ["N", 0.159, 0.1584, 0.6205], ["N", 0.3272, 0.4901, 0.6165], ["N", 0.4986, 0.8313, 0.6186], ["N", 0.5019, 0.3279, 0.6208], ["N", 0.6593, 0.6636, 0.6179], ["N", 0.8327, 0.9933, 0.6174], ["N", 0.6703, 0.1669, 0.6187], ["N", 0.8329, 0.4991, 0.6193], ["N", 0.9943, 0.8251, 0.6191], ["N", 0.0004, 0.3363, 0.6204], ["Ga", 0.1665, 0.667, 0.574], ["Ga", 0.3345, 0.0012, 0.575], ["Ga", 0.1652, 0.1653, 0.5758], ["Ga", 0.3325, 0.498, 0.5736], ["Ga", 0.5008, 0.8338, 0.5747], ["Ga", 0.5005, 0.3318, 0.5758], ["Ga", 0.6657, 0.6669, 0.5745], ["Ga", 0.8336, 0.9986, 0.5743], ["Ga", 0.6671, 0.1672, 0.5749], ["Ga", 0.833, 0.4998, 0.575], ["Ga", 0.9987, 0.8326, 0.5751], ["Ga", 0.0008, 0.3342, 0.5755], ["N", 0.0, 0.5, 0.5603], ["N", 0.1667, 0.8333, 0.5603], ["N", 0.0, 0.0, 0.5603], ["N", 0.1667, 0.3333, 0.5603], ["N", 0.3333, 0.6667, 0.5603], ["N", 0.3333, 0.1667, 0.5603], ["N", 0.5, 0.5, 0.5603], ["N", 0.6667, 0.8333, 0.5603], ["N", 0.5, 0.0, 0.5603], ["N", 0.6667, 0.3333, 0.5603], ["N", 0.8333, 0.6667, 0.5603], ["N", 0.8333, 0.1667, 0.5603], ["Ga", 0.0, 0.5, 0.5161], ["Ga", 0.1667, 0.8333, 0.5161], ["Ga", 0.0, 0.0, 0.5161], ["Ga", 0.1667, 0.3333, 0.5161], ["Ga", 0.3333, 0.6667, 0.5161], ["Ga", 0.3333, 0.1667, 0.5161], ["Ga", 0.5, 0.5, 0.5161], ["Ga", 0.6667, 0.8333, 0.5161], ["Ga", 0.5, 0.0, 0.5161], ["Ga", 0.6667, 0.3333, 0.5161], ["Ga", 0.8333, 0.6667, 0.5161], ["Ga", 0.8333, 0.1667, 0.5161], ["N", 0.1667, 0.6667, 0.5016], ["N", 0.3333, 1.0, 0.5016], ["N", 0.1667, 0.1667, 0.5016], ["N", 0.3333, 0.5, 0.5016], ["N", 0.5, 0.8333, 0.5016], ["N", 0.5, 0.3333, 0.5016], ["N", 0.6667, 0.6667, 0.5016], ["N", 0.8333, 1.0, 0.5016], ["N", 0.6667, 0.1667, 0.5016], ["N", 0.8333, 0.5, 0.5016], ["N", 0.0, 0.8333, 0.5016], ["N", 1.0, 0.3333, 0.5016], ["Ga", 0.1667, 0.6667, 0.4575], ["Ga", 0.3333, 1.0, 0.4575], ["Ga", 0.1667, 0.1667, 0.4575], ["Ga", 0.3333, 0.5, 0.4575], ["Ga", 0.5, 0.8333, 0.4575], ["Ga", 0.5, 0.3333, 0.4575], ["Ga", 0.6667, 0.6667, 0.4575], ["Ga", 0.8333, 1.0, 0.4575], ["Ga", 0.6667, 0.1667, 0.4575], ["Ga", 0.8333, 0.5, 0.4575], ["Ga", 0.0, 0.8333, 0.4575], ["Ga", 1.0, 0.3333, 0.4575], ["N", 0.0, 0.5, 0.443], ["N", 0.1667, 0.8333, 0.443], ["N", 0.0, 0.0, 0.443], ["N", 0.1667, 0.3333, 0.443], ["N", 0.3333, 0.6667, 0.443], ["N", 0.3333, 0.1667, 0.443], ["N", 0.5, 0.5, 0.443], ["N", 0.6667, 0.8333, 0.443], ["N", 0.5, 0.0, 0.443], ["N", 0.6667, 0.3333, 0.443], ["N", 0.8333, 0.6667, 0.443], ["N", 0.8333, 0.1667, 0.443], ["Ga", 0.0, 0.5, 0.3988], ["Ga", 0.1667, 0.8333, 0.3988], ["Ga", 0.0, 0.0, 0.3988], ["Ga", 0.1667, 0.3333, 0.3988], ["Ga", 0.3333, 0.6667, 0.3988], ["Ga", 0.3333, 0.1667, 0.3988], ["Ga", 0.5, 0.5, 0.3988], ["Ga", 0.6667, 0.8333, 0.3988], ["Ga", 0.5, 0.0, 0.3988], ["Ga", 0.6667, 0.3333, 0.3988], ["Ga", 0.8333, 0.6667, 0.3988], ["Ga", 0.8333, 0.1667, 0.3988], ["N", 0.1667, 0.6667, 0.3844], ["N", 0.3333, 1.0, 0.3844], ["N", 0.1667, 0.1667, 0.3844], ["N", 0.3333, 0.5, 0.3844], ["N", 0.5, 0.8333, 0.3844], ["N", 0.5, 0.3333, 0.3844], ["N", 0.6667, 0.6667, 0.3844], ["N", 0.8333, 1.0, 0.3844], ["N", 0.6667, 0.1667, 0.3844], ["N", 0.8333, 0.5, 0.3844], ["N", 0.0, 0.8333, 0.3844], ["N", 1.0, 0.3333, 0.3844], ["H", 0.3333, 1.0, 0.3614], ["H", 0.1667, 0.1667, 0.3614], ["H", 0.3333, 0.5, 0.3614], ["H", 0.5, 0.8333, 0.3614], ["H", 0.6667, 0.6667, 0.3614], ["H", 0.6667, 0.1667, 0.3614], ["H", 0.8333, 0.5, 0.3614], ["H", 0.0, 0.8333, 0.3614], ["H", 1.0, 0.3333, 0.3614], ["Ga", 0.0031, 0.5028, 0.0078], ["Ga", 0.1678, 0.8459, 0.9982], ["Ga", 0.9971, 0.0005, 0.0002], ["Ga", 0.1761, 0.3377, 0.0015], ["Ga", 0.334, 0.6743, 0.9999], ["Ga", 0.3375, 0.1733, 0.997], ["Ga", 0.503, 0.5088, 0.0007], ["Ga", 0.6706, 0.8339, 0.9981], ["Ga", 0.4984, 0.004, 0.9985], ["Ga", 0.6643, 0.3317, 0.0008], ["Ga", 0.8334, 0.6608, 0.9995], ["Ga", 0.8393, 0.1732, 0.0009], ["N", 0.1656, 0.6755, 0.0145], ["N", 0.3349, 0.0072, 0.0145], ["N", 0.1687, 0.1657, 0.0141], ["N", 0.3352, 0.5085, 0.0153], ["N", 0.5057, 0.8394, 0.0132], ["N", 0.5019, 0.3397, 0.0143], ["N", 0.6722, 0.67, 0.0146], ["N", 0.8314, 0.003, 0.0146], ["N", 0.6688, 0.1673, 0.0143], ["N", 0.8325, 0.4953, 0.0158], ["N", 0.9962, 0.8323, 0.0136], ["N", 0.0087, 0.3381, 0.0158], ["Ga", 0.1686, 0.6701, 0.0591], ["Ga", 0.3338, 0.0017, 0.058], ["Ga", 0.1676, 0.1656, 0.0582], ["Ga", 0.3337, 0.5015, 0.0588], ["Ga", 0.502, 0.8353, 0.0576], ["Ga", 0.4993, 0.3336, 0.0582], ["Ga", 0.6674, 0.6675, 0.0583], ["Ga", 0.8323, 0.9995, 0.0584], ["Ga", 0.6662, 0.1658, 0.0583], ["Ga", 0.8314, 0.4994, 0.0597], ["Ga", 0.9997, 0.8331, 0.0579], ["Ga", 0.0012, 0.3324, 0.0599], ["N", 0.0, 0.5, 0.0731], ["N", 0.1667, 0.8333, 0.0731], ["N", 0.0, 0.0, 0.0731], ["N", 0.1667, 0.3333, 0.0731], ["N", 0.3333, 0.6667, 0.0731], ["N", 0.3333, 0.1667, 0.0731], ["N", 0.5, 0.5, 0.0731], ["N", 0.6667, 0.8333, 0.0731], ["N", 0.5, 0.0, 0.0731], ["N", 0.6667, 0.3333, 0.0731], ["N", 0.8333, 0.6667, 0.0731], ["N", 0.8333, 0.1667, 0.0731], ["Ga", 0.0, 0.5, 0.1173], ["Ga", 0.1667, 0.8333, 0.1173], ["Ga", 0.0, 0.0, 0.1173], ["Ga", 0.1667, 0.3333, 0.1173], ["Ga", 0.3333, 0.6667, 0.1173], ["Ga", 0.3333, 0.1667, 0.1173], ["Ga", 0.5, 0.5, 0.1173], ["Ga", 0.6667, 0.8333, 0.1173], ["Ga", 0.5, 0.0, 0.1173], ["Ga", 0.6667, 0.3333, 0.1173], ["Ga", 0.8333, 0.6667, 0.1173], ["Ga", 0.8333, 0.1667, 0.1173], ["N", 0.1667, 0.6667, 0.1317], ["N", 0.3333, 1.0, 0.1317], ["N", 0.1667, 0.1667, 0.1317], ["N", 0.3333, 0.5, 0.1317], ["N", 0.5, 0.8333, 0.1317], ["N", 0.5, 0.3333, 0.1317], ["N", 0.6667, 0.6667, 0.1317], ["N", 0.8333, 1.0, 0.1317], ["N", 0.6667, 0.1667, 0.1317], ["N", 0.8333, 0.5, 0.1317], ["N", 0.0, 0.8333, 0.1317], ["N", 1.0, 0.3333, 0.1317], ["Ga", 0.1667, 0.6667, 0.1759], ["Ga", 0.3333, 1.0, 0.1759], ["Ga", 0.1667, 0.1667, 0.1759], ["Ga", 0.3333, 0.5, 0.1759], ["Ga", 0.5, 0.8333, 0.1759], ["Ga", 0.5, 0.3333, 0.1759], ["Ga", 0.6667, 0.6667, 0.1759], ["Ga", 0.8333, 1.0, 0.1759], ["Ga", 0.6667, 0.1667, 0.1759], ["Ga", 0.8333, 0.5, 0.1759], ["Ga", 0.0, 0.8333, 0.1759], ["Ga", 1.0, 0.3333, 0.1759], ["N", 0.0, 0.5, 0.1903], ["N", 0.1667, 0.8333, 0.1903], ["N", 0.0, 0.0, 0.1903], ["N", 0.1667, 0.3333, 0.1903], ["N", 0.3333, 0.6667, 0.1903], ["N", 0.3333, 0.1667, 0.1903], ["N", 0.5, 0.5, 0.1903], ["N", 0.6667, 0.8333, 0.1903], ["N", 0.5, 0.0, 0.1903], ["N", 0.6667, 0.3333, 0.1903], ["N", 0.8333, 0.6667, 0.1903], ["N", 0.8333, 0.1667, 0.1903], ["Ga", 0.0, 0.5, 0.2345], ["Ga", 0.1667, 0.8333, 0.2345], ["Ga", 0.0, 0.0, 0.2345], ["Ga", 0.1667, 0.3333, 0.2345], ["Ga", 0.3333, 0.6667, 0.2345], ["Ga", 0.3333, 0.1667, 0.2345], ["Ga", 0.5, 0.5, 0.2345], ["Ga", 0.6667, 0.8333, 0.2345], ["Ga", 0.5, 0.0, 0.2345], ["Ga", 0.6667, 0.3333, 0.2345], ["Ga", 0.8333, 0.6667, 0.2345], ["Ga", 0.8333, 0.1667, 0.2345], ["N", 0.1667, 0.6667, 0.249], ["N", 0.3333, 1.0, 0.249], ["N", 0.1667, 0.1667, 0.249], ["N", 0.3333, 0.5, 0.249], ["N", 0.5, 0.8333, 0.249], ["N", 0.5, 0.3333, 0.249], ["N", 0.6667, 0.6667, 0.249], ["N", 0.8333, 1.0, 0.249], ["N", 0.6667, 0.1667, 0.249], ["N", 0.8333, 0.5, 0.249], ["N", 0.0, 0.8333, 0.249], ["N", 1.0, 0.3333, 0.249], ["H", 0.3333, 1.0, 0.272], ["H", 0.1667, 0.1667, 0.272], ["H", 0.3333, 0.5, 0.272], ["H", 0.5, 0.8333, 0.272], ["H", 0.6667, 0.6667, 0.272], ["H", 0.6667, 0.1667, 0.272], ["H", 0.8333, 0.5, 0.272], ["H", 0.0, 0.8333, 0.272], ["H", 1.0, 0.3333, 0.272], ["O", 0.1807, 0.874, 0.9037], ["Be", 0.5378, 0.3999, 0.7483], ["O", 0.2636, 0.7175, 0.7129], ["Be", 0.8859, 0.2224, 0.7856], ["O", 0.2358, 0.7621, 0.7759], ["Be", 0.8662, 0.7886, 0.7601], ["O", 0.134, 0.1394, 0.7237], ["Be", 0.3924, 0.8872, 0.7787], ["O", 0.9482, 0.7171, 0.8701], ["Zr", 0.8143, 0.5123, 0.8736], ["O", 0.0143, 0.2111, 0.7687], ["Be", 0.6719, 0.0015, 0.9141], ["Be", 0.748, 0.4541, 0.9394], ["O", 0.5619, 0.9696, 0.7289], ["Be", 0.6157, 0.5343, 0.688], ["Be", 0.3406, 0.212, 0.9187], ["Be", 0.7991, 0.6624, 0.9317], ["O", 0.8443, 0.3281, 0.769], ["O", 0.3214, 0.7183, 0.9614], ["Be", 0.7765, 0.2628, 0.9439], ["O", 0.6986, 0.148, 0.9194], ["O", 0.3861, 0.2312, 0.9565], ["Zr", 0.7155, 0.1392, 0.7037], ["O", 0.174, 0.8515, 0.6725], ["Be", 0.6096, 0.093, 0.7922], ["Be", 0.8284, 0.981, 0.6868], ["O", 0.3812, 0.3206, 0.7525], ["Be", 0.9253, 0.4109, 0.7392], ["Be", 0.5013, 0.1787, 0.9441], ["O", 0.7182, 0.2798, 0.8677], ["O", 0.2595, 0.5016, 0.8679], ["O", 0.2448, 0.5069, 0.7973], ["Be", 0.1705, 0.696, 0.7427], ["O", 0.0792, 0.5303, 0.7425], ["O", 0.8262, 0.0165, 0.7242], ["Zr", 0.1829, 0.8225, 0.8582], ["O", 0.4556, 0.1687, 0.9077], ["O", 0.8368, 0.1171, 0.6714], ["O", 0.6534, 0.481, 0.7709], ["O", 0.2009, 0.3257, 0.9604], ["Be", 0.8322, 0.9024, 0.9381], ["O", 0.8783, 0.8078, 0.9193], ["Be", 0.1363, 0.506, 0.8921], ["O", 0.9845, 0.9531, 0.7649], ["O", 0.5365, 0.5321, 0.8135], ["O", 0.2086, 0.1903, 0.8068], ["O", 0.5382, 0.0048, 0.6741], ["Zr", 0.0456, 0.9917, 0.8079], ["Be", 0.8697, 0.0223, 0.8795], ["Be", 0.6287, 0.5941, 0.7862], ["O", 0.714, 0.7487, 0.7763], ["Zr", 0.6796, 0.9369, 0.8251], ["Zr", 0.0979, 0.4744, 0.8323], ["O", 0.7394, 0.4681, 0.8296], ["Be", 0.5505, 0.6706, 0.941], ["O", 0.6204, 0.1053, 0.827], ["Zr", 0.4143, 0.7181, 0.8789], ["O", 0.4728, 0.0314, 0.9583], ["Be", 0.1443, 0.9505, 0.9285], ["O", 0.8381, 0.492, 0.7234], ["O", 0.8553, 0.9414, 0.8197], ["O", 0.4739, 0.0467, 0.7757], ["Zr", 0.1657, 0.9786, 0.7086], ["O", 0.1811, 0.3461, 0.6761], ["O", 0.2492, 0.0421, 0.8561], ["O", 0.5177, 0.6425, 0.907], ["O", 0.7644, 0.6347, 0.6735], ["Be", 0.9363, 0.8345, 0.887], ["O", 0.3337, 0.0291, 0.7276], ["O", 0.0951, 0.3462, 0.9052], ["O", 0.6704, 0.8435, 0.6755], ["O", 0.9634, 0.0091, 0.9601], ["O", 0.5714, 0.4243, 0.7138], ["Be", 0.0825, 0.7274, 0.7925], ["O", 0.5967, 0.5233, 0.8652], ["O", 0.8229, 0.6003, 0.9604], ["O", 0.0254, 0.5567, 0.6756], ["Be", 0.8382, 0.7746, 0.6916], ["O", 0.9139, 0.2844, 0.8222], ["Zr", 0.1577, 0.4923, 0.7029], ["O", 0.3748, 0.3721, 0.9105], ["Zr", 0.6592, 0.8735, 0.7527], ["O", 0.887, 0.2331, 0.9608], ["Be", 0.362, 0.3876, 0.9462], ["O", 0.4586, 0.2696, 0.8386], ["Be", 0.5719, 0.4296, 0.834], ["Be", 0.761, 0.271, 0.8992], ["Be", 0.5389, 0.511, 0.8989], ["Be", 0.2451, 0.3644, 0.8851], ["O", 0.3287, 0.6361, 0.6702], ["Be", 0.3169, 0.686, 0.8008], ["Be", 0.9153, 0.6594, 0.7323], ["O", 0.2377, 0.6705, 0.9027], ["Zr", 0.0292, 0.1956, 0.9352], ["Be", 0.7753, 0.2014, 0.8441], ["O", 0.2965, 0.1553, 0.6768], ["O", 0.5688, 0.7519, 0.8474], ["Zr", 0.3273, 0.3198, 0.7044], ["O", 0.9836, 0.9809, 0.8726], ["O", 0.018, 0.576, 0.8088], ["O", 0.4811, 0.5298, 0.9602], ["O", 0.9399, 0.9294, 0.6767], ["Be", 0.2926, 0.2094, 0.8389], ["O", 0.1046, 0.8471, 0.8161], ["O", 0.262, 0.6984, 0.8351], ["Be", 0.5688, 0.6141, 0.8424], ["O", 0.9323, 0.6848, 0.7712], ["Zr", 0.4825, 0.1291, 0.8631], ["O", 0.6635, 0.3081, 0.9588], ["O", 0.8361, 0.4053, 0.9186], ["O", 0.5166, 0.88, 0.9113], ["O", 0.5292, 0.7207, 0.727], ["O", 0.6161, 0.2228, 0.728], ["Be", 0.6775, 0.3688, 0.7124], ["Be", 0.1498, 0.0904, 0.8785], ["O", 0.2586, 0.4335, 0.7307], ["O", 0.2105, 0.2399, 0.8642], ["Zr", 0.8249, 0.4813, 0.7887], ["Zr", 0.3279, 0.8511, 0.9318], ["O", 0.6956, 0.5252, 0.9138], ["O", 0.8418, 0.7516, 0.7252], ["O", 0.6801, 0.8053, 0.9564], ["O", 0.0754, 0.7568, 0.7231], ["Zr", 0.2251, 0.3391, 0.7735], ["O", 0.1795, 0.8928, 0.9581], ["O", 0.4796, 0.8165, 0.791], ["O", 0.7785, 0.0661, 0.8611], ["O", 0.8256, 0.0113, 0.914], ["Zr", 0.4697, 0.8049, 0.6952], ["Be", 0.8831, 0.4416, 0.6925], ["Be", 0.4829, 0.0833, 0.7409], ["O", 0.9218, 0.3307, 0.7089], ["Be", 0.1343, 0.7247, 0.6933], ["O", 0.3982, 0.9179, 0.8652], ["O", 0.0122, 0.5047, 0.8704], ["O", 0.1713, 0.101, 0.9163], ["Be", 0.9911, 0.0871, 0.7437], ["O", 0.4738, 0.481, 0.6726], ["O", 0.7288, 0.3369, 0.6768], ["O", 0.7308, 0.0582, 0.7835]]}, "definitions": "The barrier for holes is the channel's valence edge less the insulator's, and that for electrons is the insulator's conduction edge less the channel's. By our own rule, the glass's valence edge passes over one filled level for every 20 anions, which in oxides usually puts it 0.2 to 0.7 eV under the highest, and with nitrogen can put it further. Its conduction edge passes over up to as many empty levels that are spread over fewer than ten atoms.", "run_times": ["r²SCAN and HSE06 on the channel's crystal (4 atoms): 11 s on 16 vCPUs (Intel Xeon).", "melt, quench and vibrations of the glass with PET-MAD, 6 runs (124 atoms): 2,640 to 2,899 s each on 4 vCPUs (AMD EPYC).", "r²SCAN relaxation of the glass in the DFT code, 6 runs (124 atoms): 126 to 358 s each on 16 vCPUs (AMD EPYC, Intel Xeon).", "levels of the glass in the DFT code, once with HSE06 and twice with dielectric-dependent PBE0, 6 runs (124 atoms): 159 to 272 s each on 16 vCPUs (AMD EPYC, Intel Xeon).", "melt and quench of the insulator on the channel with PET-MAD, 10 runs (308 atoms): 1,597 to 2,443 s each on 16 vCPUs (AMD EPYC).", "r²SCAN relaxation of the stack in the DFT code, 10 runs (398 atoms): 273 to 1,484 s each on 16 vCPUs (AMD EPYC, Intel Xeon)."]}